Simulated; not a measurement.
{"formula": "RaNiCm2O5", "space_group": "Immm", "property": "relaxed structure and formation energy", "method": {"name": "r²SCAN+U (U = 2.4 eV on Ni)", "program": "dft", "known_error": "On oxides and halides with a U in our tests, it missed measured formation enthalpies by 0.03 eV per atom and volumes by 1% on average."}, "notes": ["DFT took every step of the relaxation. No distortion of lower symmetry was looked for, except any that an order of spins or orbitals brings, so the crystal may be unstable against one.", "The values with spin–orbit coupling rest on a further run, with no atom moved and the spins started along c. All the others leave it out. With Pa to Cm we haven't tested the coupling's effect on the formation energy against measurement, and it can differ much between functionals and between programs.", "The hull is built from a list of measured and predicted phases of these elements, in the same method. Most of those were relaxed by a learned potential and then loosely by DFT, which in a few left the potential's cell as it was.", "The energies of the metals with a U, and of O₂, F₂ and Cl₂, each have a shift that is fitted to measured formation enthalpies.", "The density takes Cm's mass number as 247.", "A label such as O1 counts that element's sites, in the structure's order.", "Our list of phases has no other structure of this formula, so none was compared.", "Nearly all the compounds of Cm and Ra from which the hull is built are copies of like elements' compounds, so a missing competing phase is likelier than usual.", "Radium and curium have no stable isotopes, so this crystal is radioactive.", "Its gap is called direct or indirect in the zone of the magnetic cell, which is twice as large as the crystal's primitive cell and folds its bands.", "In our tests on oxides, the gap in r²SCAN with a U missed measured ones by 0.5 eV on average, and was about as often too wide as too narrow.", "With spin–orbit coupling a gap in r²SCAN+U is usually too narrow, so it needn't be nearer the real one than the gap without.", "r²SCAN+U can choose the wrong magnetic order, or give one to a crystal that really has none."], "structure": {"cell": {"a": 3.859, "b": 5.953, "c": 11.654}, "sites": [["Ra", "2a", 0, 0, 0], ["Ni", "2c", 0.5, 0.5, 0], ["Cm", "4j", 0.5, 0, 0.2958], ["O", "2d", 0.5, 0, 0.5], ["O", "8l", 0, 0.2374, 0.3535]], "relaxed_in": "r²SCAN+U (U = 2.4 eV on Ni)", "before_relaxation": {"source": "a guess, made by putting other elements into another crystal's structure, with its cell estimated from like compounds, by learned potentials and a fit to DFT's volumes", "space_group": "Immm", "cell": {"a": 3.832, "b": 5.944, "c": 11.743}, "sites": [["Ra", "2a", 0, 0, 0], ["Ni", "2c", 0.5, 0.5, 0], ["Cm", "4j", 0.5, 0, 0.2973], ["O", "2d", 0.5, 0, 0.5], ["O", "8l", 0, 0.2415, 0.355]]}}, "values": {"formation_energy_eV_per_atom": -2.904, "energy_above_hull_meV_per_atom": 0, "band_gap_eV": 2.63, "gap_is_direct": true, "least_direct_gap_eV": 2.63, "density_g_per_cm3": 10.65, "volume_Å3_per_atom": 14.87, "magnetic_order": "antiferromagnetic", "kind_of_order_is_decided_in_this_method": true, "net_moment_μB_per_formula_unit": 0.0, "formation_energy_with_spin_orbit_eV_per_atom": -2.892, "band_gap_with_spin_orbit_eV": 2.39, "dimensions_of_bonding": 3, "is_polar": false, "nearest_neighbours_Å": {"Ni–O": 1.93, "Cm–O": 2.34, "Ra–O": 2.98}, "neighbours": {"Ra": "10 O (2 at 2.98 and 8 at 3.01 Å)", "Ni": "6 O (2 at 1.93 and 4 at 2.22 Å, the nearest two 180° apart) [NiO₆ octahedron, uneven bonds, angles 79 to 101°]", "Cm": "7 O (2 at 2.34, 1 at 2.38 and 4 at 2.48 Å)", "O1": "2 Ni at 1.93 Å (180° apart), 2 Cm at 2.38 Å and 2 Ra at 2.98 Å", "O2": "1 Ni at 2.22 Å, 3 Cm (1 at 2.34 and 2 at 2.48 Å) and 2 Ra at 3.01 Å"}, "shortest_distances_of_other_pairs_Å": {"Ni–Cm": 3.06, "Ra–Ni": 3.55, "Cm–Cm": 3.7, "Ra–Cm": 3.81, "Ra–Ra": 3.86, "Ni–Ni": 3.86}, "lowest_mixture_of_other_formulas": [{"formula": "RaCm2O4", "space_group": "Pnma", "share_of_atoms": 0.778, "formation_energy_eV_per_atom": -3.335, "structure_is_by_analogy": true}, {"formula": "NiO", "space_group": "Fm-3m", "share_of_atoms": 0.222, "formation_energy_eV_per_atom": -1.234, "structure_is_from": "the Materials Project"}], "energy_above_that_mixture_meV_per_atom": -36}, "notes_on_the_results": {"notes": ["Through its 10 O, Ra shares faces with 2 Ra, 4 Ni and 4 Cm, edges with 4 Cm, and corners with 2 Ra and 8 Cm. Through its 6 O, Ni shares faces with 4 Ra and 4 Cm, and corners with 2 Ni (Ni–O–Ni 180°) and 4 Cm. Through its 7 O, Cm shares faces with 2 Ra and 2 Ni, edges with 2 Ra and 6 Cm, and corners with 4 Ra, 2 Ni and 1 Cm.", "The formation energy is relative to bcc Ra, Ni's fitted energy, antiferromagnetic distorted double hcp Cm and O₂'s fitted energy.", "The relaxed crystal is itself among the listed phases, one built by analogy with a form of BaNd₂NiO₅.", "Occupations of the d shells' natural orbitals, out of 1 for each spin, with U = 2.4 eV on Ni: Ni, majority 1.00 × 2, 0.99 × 3 and minority 1.00, 0.99, 0.98, 0.20, 0.13."]}, "run_times": {"relaxation_and_ground_state": ["r²SCAN+U single point, 15 runs (spin-polarised): from 30 s (9 atoms, 48 k-points, light settings) to 2.1 min (9 atoms, 320 k-points) on 4 vCPUs (Intel Xeon), summing to 14 min.", "r²SCAN+U single point, 2 runs (18 atoms, spin-polarised): 22 s (32 k-points, light settings) and 89 s (162 k-points) on 16 vCPUs (Intel Xeon).", "r²SCAN+U relaxation (9 atoms, 64 k-points, spin-polarised, 7 steps): 2.7 min on 4 vCPUs (Intel Xeon).", "r²SCAN+U single point with band energies, 2 runs (18 atoms, 162 k-points, spin-polarised): 67 s (bands at 28 k-points) and 83 s (bands at 108 k-points) on 16 vCPUs (Intel Xeon).", "r²SCAN+U single point with band energies (18 atoms, 30 k-points, bands at 9 k-points, spin-polarised): 67 s on 4 vCPUs (Intel Xeon).", "r²SCAN+U+SOC single point with band energies, 2 runs (18 atoms, 30 k-points): 4.8 min (bands at 9 k-points) and 21 min (with a search for the band edges over many further k-points) on 16 vCPUs (Intel Xeon).", "Together these used 9.3 vCPU-hours."]}}